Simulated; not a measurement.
{"material": "CuAu(101) on NaF(001) (rock salt structure)", "family": "metal films on oxides and halides", "design": {"metal": "CuAu(101)", "substrate": "NaF(001)"}, "interface": "CuAu(101) on NaF(001) (rock salt structure)", "metal_structure": "L1₀", "model": "A clean film on a clean face, at 0 K. It is strained to a common cell with at least six of its atoms to a layer, and never to a smaller one or a multiple of that, even where the two lattices match, so it usually meets the face at many different sites. The work of adhesion is the work to part them, or twice the metal's surface energy if that is less. The contact angle follows from it by the Young–Dupré equation.", "method": "r²SCAN+rVV10 with PAW at 450 eV, in the DFT code. The learned potential PET-MAD searched for the face's reconstruction and the film's placing, and DFT relaxed the lowest that it found, with the ceramic's lower half held and the film's outer layers rigid. There is no dipole correction. Each material's crystal and surface energy, and an insulator's band edges, were calculated once beforehand, and aren't among this design's timed runs.", "check_against_measurements": {"summary": "The work of adhesion was compared with published wetting, mostly read at second hand (Harding 1970, Ogino 1973, Li 1992, Gladkikh 2015, and others). Nearly all is of liquid drops, whose works were divided by 0.78, the median ratio of the liquids' measured tensions to the calculated surface energies. On 46 pairs, changes were 0.73 J/m² off, against 0.84 for predicting none, but changes of substrate alone were no better than predicting none, and Fe, Co and Ni on silica came out about 1 J/m² too low. So the least change is supported only for a change of metal. A single contact angle, fitted to all pairs, does better, at 0.60. Pairs that reacted in the laboratory were left out, though some are allowed here, such as Ti on MgO. The angle was not scored, and the height and the barrier are unchecked. Three pairs that were found later, on Y₂O₃ and BaTiO₃, were missed by 0.4 to 0.6 J/m², and leave those figures nearly as they are. Only 16 of the listed crystals were compared, so the rest are unchecked, as are films of Sb, Bi and compounds.", "properties": {"work of adhesion": {"bar": "missed, with an error in a change of 0.73 J/m² where at most 0.45 was allowed, and 73% of signs right where 80% were needed", "least_change_taken_as_resolved": "0.8 J/m²"}}, "failed": {"a work of adhesion's change between two substrates": "an error in a change of 0.68 J/m², against a bar of 0.45 and 0.60 for predicting no change"}}, "warnings": ["The film is perfectly ordered, and none of its elements is let gather at a face. Its contact angle is only formal."], "caution": "Some of these results are doubtful; see the notes after them.", "work_of_adhesion_J_per_m2": 0.39, "work_to_part_J_per_m2": 0.39, "work_to_part_before_sides_relax_J_per_m2": 0.48, "work_to_part_by_PET_MAD_J_per_m2": 0.19, "given_back_as_sides_relax_J_per_m2": {"film": 0.04, "ceramic": 0.05}, "contact_angle_degrees": 136, "metal_surface_energy_J_per_m2": 1.41, "ceramic_surface_energy_mean_of_both_faces_J_per_m2": 0.44, "first_layer_above_highest_ceramic_atom_angstrom": 2.55, "first_layer_to_nearest_ceramic_atom": {"Au–F": {"least_angstrom": 2.99, "mean_angstrom": 3.31, "film_atoms": 5, "film_atoms_near_the_least": 3, "near_means_within_angstrom": 0.35}, "Au–Na": {"least_angstrom": 3.08, "mean_angstrom": 3.26, "film_atoms": 5, "film_atoms_near_the_least": 4, "near_means_within_angstrom": 0.35}, "Cu–F": {"least_angstrom": 2.28, "mean_angstrom": 3.16, "film_atoms": 5, "film_atoms_near_the_least": 1, "near_means_within_angstrom": 0.35}, "Cu–Na": {"least_angstrom": 3.08, "mean_angstrom": 3.26, "film_atoms": 5, "film_atoms_near_the_least": 4, "near_means_within_angstrom": 0.35}}, "in_the_top_angstrom_of_a_cell_of_the_bare_face": "1 F and 1 Na", "area_angstrom2": 62.7, "film_principal_strains": [0.0076, -0.0362], "angle_as_laid_between_film_shortest_in_plane_bond_and_face_shortest_repeat_degrees": 14.0, "k_mesh": [6, 2, 1], "electron_barrier_with_HSE06_edges_eV": 4.38, "ceramic_HSE06_gap_on_its_mesh_eV": 8.73, "barrier_range_over_the_middle_atoms_eV": 0.55, "barrier_definition": "The bulk's HSE06 conduction edge, lined up on the electrostatic potential at the slab's middle atoms, less the slab's r²SCAN+rVV10 Fermi level. The range is the span of those atoms' line-ups. That span is between single sites of a thin, relaxed slab, and isn't the mean's error. In 173 test designs the innermost atoms alone moved the mean by at most about 0.25 eV.", "bulk_HSE06_and_r2SCAN_edges_seconds_on_16_CPUs": 4, "crystals": ["CuAu is indexed in P4/mmm, with a = 2.845 Å, c = 3.533 Å, as DFT relaxed it. It started from the Crystallography Open Database's entry 9004223, which PET-MAD relaxed first."], "structure_relaxed_by_PET_MAD": {"cell_angstrom": [[3.232, 3.232, 0.0], [-9.696, 9.696, 0.0], [0.0, 0.0, 27.688]], "elements": ["F", "F", "F", "F", "F", "F", "Na", "Na", "Na", "Na", "Na", "Na", "F", "F", "F", "F", "F", "F", "Na", "Na", "Na", "Na", "Na", "Na", "F", "F", "F", "F", "F", "F", "Na", "Na", "Na", "Na", "Na", "Na", "F", "F", "F", "F", "F", "F", "Na", "Na", "Na", "Na", "Na", "Na", "Cu", "Cu", "Cu", "Cu", "Cu", "Au", "Au", "Au", "Au", "Au", "Cu", "Cu", "Cu", "Cu", "Cu", "Au", "Au", "Au", "Au", "Au", "Cu", "Cu", "Cu", "Cu", "Cu", "Au", "Au", "Au", "Au", "Au", "Cu", "Cu", "Cu", "Cu", "Cu", "Au", "Au", "Au", "Au", "Au"], "positions_angstrom": [[-4.846, 8.077, 5.5], [-4.846, 11.308, 5.5], [-1.614, 4.845, 5.5], [-1.614, 8.077, 5.5], [-8.078, 11.308, 5.5], [1.618, 4.845, 5.5], [-3.231, 9.692, 5.533], [-6.463, 9.692, 5.533], [0.001, 6.46, 5.533], [-3.231, 6.46, 5.533], [-6.463, 12.924, 5.533], [0.001, 3.228, 5.533], [-6.464, 6.464, 7.819], [-6.464, 9.696, 7.819], [-3.232, 3.232, 7.819], [-3.232, 6.464, 7.819], [0.0, 0.0, 7.819], [0.0, 3.232, 7.819], [-4.848, 8.08, 7.819], [-8.08, 8.08, 7.819], [-1.616, 4.848, 7.819], [-4.848, 4.848, 7.819], [1.616, 1.616, 7.819], [-1.616, 1.616, 7.819], [-4.848, 8.083, 10.186], [-8.054, 8.059, 10.16], [-1.62, 4.856, 10.117], [-4.872, 4.877, 10.162], [1.622, 1.614, 10.116], [-1.614, 1.62, 10.114], [-6.465, 6.466, 10.102], [-6.468, 9.703, 10.115], [-3.233, 3.234, 10.115], [-3.228, 6.463, 10.117], [-0.001, 0.002, 10.114], [-0.0, 3.235, 10.099], [-6.47, 6.468, 12.903], [-6.451, 9.695, 12.4], [-3.22, 3.225, 12.436], [-3.238, 6.482, 12.403], [-0.01, 0.015, 12.436], [0.006, 3.241, 12.398], [-4.852, 8.083, 12.493], [-8.108, 8.116, 12.463], [-1.603, 4.839, 12.398], [-4.816, 4.825, 12.466], [1.604, 1.632, 12.396], [-1.613, 1.623, 12.397], [0.633, 5.874, 15.425], [-1.272, 7.794, 15.512], [-3.242, 9.726, 15.141], [-5.177, 11.698, 15.506], [-7.096, 13.603, 15.43], [1.281, 8.436, 15.417], [-0.658, 10.358, 15.381], [-2.611, 12.311, 15.377], [-4.535, 14.251, 15.42], [-6.483, 16.182, 15.332], [2.001, 7.199, 17.675], [0.049, 9.158, 17.701], [-1.884, 11.091, 17.658], [-3.817, 13.024, 17.7], [-5.777, 14.977, 17.675], [-0.593, 6.559, 17.739], [-2.539, 8.52, 17.675], [-4.452, 10.433, 17.673], [-6.412, 12.379, 17.739], [-8.351, 14.317, 17.691], [0.123, 5.342, 19.972], [-1.817, 7.281, 19.972], [-3.756, 9.22, 19.972], [-5.695, 11.16, 19.972], [-7.634, 13.099, 19.972], [0.769, 7.928, 19.972], [-1.17, 9.867, 19.972], [-3.109, 11.806, 19.972], [-5.048, 13.745, 19.972], [-6.988, 15.684, 19.972], [1.394, 6.614, 22.188], [-0.545, 8.553, 22.188], [-2.484, 10.492, 22.188], [-4.423, 12.431, 22.188], [-6.362, 14.37, 22.188], [-1.191, 5.967, 22.188], [-3.131, 7.906, 22.188], [-5.07, 9.846, 22.188], [-7.009, 11.785, 22.188], [-8.948, 13.724, 22.188]]}, "structure_relaxed_by_DFT": {"cell_angstrom": [[3.232, 3.232, 0.0], [-9.696, 9.696, 0.0], [0.0, 0.0, 27.688]], "elements": ["F", "F", "F", "F", "F", "F", "Na", "Na", "Na", "Na", "Na", "Na", "F", "F", "F", "F", "F", "F", "Na", "Na", "Na", "Na", "Na", "Na", "F", "F", "F", "F", "F", "F", "Na", "Na", "Na", "Na", "Na", "Na", "F", "F", "F", "F", "F", "F", "Na", "Na", "Na", "Na", "Na", "Na", "Cu", "Cu", "Cu", "Cu", "Cu", "Au", "Au", "Au", "Au", "Au", "Cu", "Cu", "Cu", "Cu", "Cu", "Au", "Au", "Au", "Au", "Au", "Cu", "Cu", "Cu", "Cu", "Cu", "Au", "Au", "Au", "Au", "Au", "Cu", "Cu", "Cu", "Cu", "Cu", "Au", "Au", "Au", "Au", "Au"], "positions_angstrom": [[-4.846, 8.077, 5.5], [-4.846, 11.308, 5.5], [-1.614, 4.845, 5.5], [-1.614, 8.077, 5.5], [-8.078, 11.308, 5.5], [1.618, 4.845, 5.5], [-3.231, 9.692, 5.533], [-6.463, 9.692, 5.533], [0.001, 6.46, 5.533], [-3.231, 6.46, 5.533], [-6.463, 12.924, 5.533], [0.001, 3.228, 5.533], [-6.464, 6.464, 7.819], [-6.464, 9.696, 7.819], [-3.232, 3.232, 7.819], [-3.232, 6.464, 7.819], [0.0, 0.0, 7.819], [0.0, 3.232, 7.819], [-4.848, 8.08, 7.819], [-8.08, 8.08, 7.819], [-1.616, 4.848, 7.819], [-4.848, 4.848, 7.819], [1.616, 1.616, 7.819], [-1.616, 1.616, 7.819], [-4.85, 8.08, 10.164], [-8.056, 8.057, 10.137], [-1.623, 4.854, 10.102], [-4.872, 4.873, 10.138], [1.62, 1.611, 10.101], [-1.616, 1.618, 10.102], [-6.466, 6.464, 10.112], [-6.469, 9.702, 10.11], [-3.233, 3.232, 10.119], [-3.228, 6.461, 10.11], [-0.002, 0.001, 10.118], [-0.0, 3.234, 10.102], [-6.472, 6.465, 12.855], [-6.446, 9.684, 12.346], [-3.228, 3.224, 12.397], [-3.248, 6.486, 12.345], [-0.011, 0.007, 12.392], [0.002, 3.238, 12.353], [-4.852, 8.08, 12.486], [-8.106, 8.11, 12.447], [-1.613, 4.842, 12.398], [-4.822, 4.826, 12.449], [1.607, 1.621, 12.396], [-1.614, 1.62, 12.402], [0.654, 5.889, 15.435], [-1.26, 7.803, 15.5], [-3.24, 9.73, 15.134], [-5.171, 11.713, 15.496], [-7.084, 13.629, 15.442], [1.291, 8.448, 15.443], [-0.662, 10.368, 15.402], [-2.606, 12.311, 15.397], [-4.526, 14.265, 15.446], [-6.467, 16.203, 15.34], [1.998, 7.184, 17.651], [0.043, 9.157, 17.675], [-1.882, 11.092, 17.659], [-3.814, 13.015, 17.674], [-5.789, 14.971, 17.653], [-0.6, 6.555, 17.714], [-2.54, 8.521, 17.652], [-4.452, 10.433, 17.649], [-6.417, 12.373, 17.714], [-8.361, 14.308, 17.679], [0.121, 5.337, 19.921], [-1.819, 7.276, 19.921], [-3.758, 9.215, 19.921], [-5.697, 11.154, 19.921], [-7.636, 13.094, 19.921], [0.767, 7.922, 19.922], [-1.172, 9.862, 19.922], [-3.111, 11.801, 19.922], [-5.05, 13.74, 19.922], [-6.99, 15.679, 19.922], [1.392, 6.608, 22.137], [-0.547, 8.548, 22.137], [-2.486, 10.487, 22.137], [-4.425, 12.426, 22.137], [-6.364, 14.365, 22.137], [-1.193, 5.962, 22.138], [-3.133, 7.901, 22.138], [-5.072, 9.84, 22.138], [-7.011, 11.78, 22.138], [-8.95, 13.719, 22.138]]}, "notes_on_the_results": {"warnings": ["The ceramic's top, from which the height is taken, is at its highest F, and 0.45 Å above the bare face's. Of the atoms in its outer 1 Å, 1 of 6 F has risen by 0.45 Å and 1 of 6 Na has risen by 0.11 Å. The rest have kept their heights within 0.1 Å."]}, "run_times": ["search of a film's placings with PET-MAD (88 atoms): 72 s on 16 vCPUs (AMD EPYC).", "r²SCAN+rVV10 relaxation of a slab, 5 runs (40 to 88 atoms): 22 to 127 s each on 16 vCPUs (AMD EPYC).", "r²SCAN+rVV10 levels of a slab (88 atoms): 84 s on 16 vCPUs (AMD EPYC)."]}